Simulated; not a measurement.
{"formula": "Cu2HfIn", "space_group": "P6_3/mmc", "property": "Bader charges", "method": {"name": "r²SCAN, with Bader's analysis of the density", "program": "our DFT code", "known_error": "In our tests on over 100 crystals, our DFT code's and VASP's mean charges of an element differed by 0.01 e in the median, and by about 0.3 e at most, in perchlorates, where our DFT code's match a calculation with all the electrons."}, "notes": ["A Bader charge is not an oxidation state: in a salt it's usually smaller, and in an alloy it also counts how the atoms share the space.", "Our own script averages the atoms' charges, and gives any maximum of the density on a bond between two like atoms of a non-metal or metalloid to those atoms.", "Electrons between the atoms, as in an electride, count as an atom's unless the density has a maximum there.", "The values leave out spin–orbit coupling."], "values": {"mean_charges_e": {"Cu": -0.73, "Hf": 1.56, "In": -0.09}, "mean_basin_volumes_Å3": {"Cu": 15.4, "Hf": 15.0, "In": 19.7}}, "structure": {"cell": {"a": 4.357, "c": 7.98}, "sites": [["Cu", "4f", "1/3", "2/3", 0.5973], ["Hf", "2c", "1/3", "2/3", 0.25], ["In", "2a", 0, 0, 0]], "relaxed_in": "r²SCAN", "starting_structure": "a calculated one from the Open Quantum Materials Database"}, "ground_state": {"method": "r²SCAN", "program": "our DFT code", "energy_above_hull_meV_per_atom": 0, "magnetic_order": "none"}, "run_times": {"this_property": ["Our DFT code, r²SCAN single point with Bader charges (8 atoms, 1,008 k-points): 61 s on 4 vCPUs (Intel Xeon)."]}}